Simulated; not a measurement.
{"formula": "KS2O3", "space_group": "Cc", "property": "band gap", "method": {"name": "HSE06, without phonons or spin–orbit coupling, but for the values that name the coupling", "program": "dft", "known_error": "In our tests on crystals other than halides to which it gave 4 to 6 eV, HSE06 missed 14 measured band gaps by 0.4 eV on average, nearly always too narrow, and 28 edges of absorption by as much, either way."}, "notes": ["HSE06's band edges were sought on its k-mesh, at points where the ground state's bands lie at or near their edges, and where its own levels pointed to a narrower gap. So a place that symmetry doesn't fix is usually taken from those bands, and is only rough.", "Coordinates of k are in the reciprocal axes of the conventional cell."], "values": {"band_gap_eV": 5.12, "gap_type": "indirect", "valence_top_at": "near k = (1, 0.33, 0)", "conduction_bottom_at": "Γ", "least_direct_gap_eV": 5.15, "least_direct_gap_at": "Γ", "band_gap_with_spin_orbit_eV": 5.12}, "structure": {"cell": {"a": 22.225, "b": 8.005, "c": 10.137, "beta": 102.48}, "sites": [["K", "4a", 0, 0.0725, 0], ["K", "4a", 0.1551, 0.4118, 0.0613], ["K", "4a", 0.2053, 0.1151, 0.6763], ["K", "4a", 0.2918, 0.3453, 0.3906], ["S", "4a", 0.0099, 0.4468, 0.1759], ["S", "4a", 0.0319, 0.3104, 0.3458], ["S", "4a", 0.0551, 0.3165, 0.7326], ["S", "4a", 0.1188, 0.1941, 0.3451], ["S", "4a", 0.2727, 0.1699, 0.0069], ["S", "4a", 0.3639, 0.3707, 0.7187], ["S", "4a", 0.3688, 0.2108, 0.023], ["S", "4a", 0.3783, 0.1429, 0.8372], ["O", "4a", 0.0136, 0.1993, 0.6497], ["O", "4a", 0.0585, 0.3012, 0.877], ["O", "4a", 0.1153, 0.3315, 0.6979], ["O", "4a", 0.1162, 0.058, 0.4388], ["O", "4a", 0.1179, 0.1438, 0.2062], ["O", "4a", 0.1674, 0.3167, 0.3959], ["O", "4a", 0.2405, 0.299, 0.9168], ["O", "4a", 0.2595, 0.0012, 0.9537], ["O", "4a", 0.2656, 0.1891, 0.1463], ["O", "4a", 0.2972, 0.3908, 0.6711], ["O", "4a", 0.3917, 0.5041, 0.8089], ["O", "4a", 0.395, 0.3293, 0.6102]], "relaxed_in": "r²SCAN", "starting_structure": "a measured one from the Crystallography Open Database"}, "ground_state": {"method": "r²SCAN", "program": "dft", "energy_above_hull_meV_per_atom": 39, "band_gap_eV": 4.16, "magnetic_order": "none"}, "notes_on_the_results": {"notes": ["Spin–orbit coupling doesn't change the gap in r²SCAN on this structure, and so is taken not to change HSE06's."]}, "run_times": {"this_property": ["HSE06 single point with band energies (48 atoms, 9 k-points, bands at 7 k-points): 91 s on 32 vCPUs (AMD EPYC).", "r²SCAN+SOC single point with band energies (48 atoms, 15 k-points, with a search for the band edges over many further k-points): 5.5 min on 16 vCPUs (AMD EPYC).", "Together these used 2.3 vCPU-hours.", "Of these, the runs added for a study of the band edges with spin–orbit coupling (methods run: r²SCAN+SOC) used 87 vCPU-minutes.", "A calculation may also rest on runs that weren't added for it."]}}